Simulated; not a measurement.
{"material": "amorphous SiO₂/largely crystalline HfO₂ with an oxide layer of Dy, at 3.6×10¹⁴ cations/cm²", "family": "thinner and thicker dipole layers between amorphous silica and largely crystalline hafnia", "design": {"dopant": "Dy", "codopant": null, "share": 50, "cations": 4}, "added_cations_1e14_per_cm2": {"Dy": 3.63}, "method": "Learned potentials made this structure. NEP89 quenched the two films, and PET-MAD relaxed them, and then, with every mass set to 25 u, melted the middle of the stack at 5000 K, held it at 3200 K for 4.5 ps, cooled it to 1400 K in 9 ps and then to 100 K, and relaxed it. r²SCAN in our DFT code at 500 eV (PAW, Γ point, dipole correction) then relaxed it for up to 12 steps, towards 0.12 eV/Å. Atoms tagged 0 stayed where the potentials put them, and those tagged 2 moved as one body. The undoped stacks' and crystalline oxides' values were calculated beforehand in our DFT code, with the same PAW files. A threshold shift is the vacuum step of a blank, which is the same stack with a layer of HfO₂, less this stack's. The learned potential is poor for open 4f shells, so it melted Y in place of Dy, and only the DFT relaxation tells the two apart. There Dy is trivalent, with its 4f electrons held in the core, so their levels are left out of the gap. The blank's layer has as many cations as this one. What HSE06 adds to the blank is taken from a blank with eight. No cell was tested for whether bonds still join the silica to the hafnia.", "check_against_measurements": "At this dose the method failed its check. With La, Al and Y, mean shifts from the blank were 0.165 V off, where predicting no shift gives 0.166, though the three came out in the measured order. From the stack with no layer, which wasn't the check's zero, they were 0.05 V off. The measured values were interpolated or scaled from other doses, and the other elements and quantities are unchecked at this one. Measured with Dy alone, in other stacks: about −0.25 V from a 1 nm cap, of which an unknown share reached the interface (Van Elshocht et al., Journal of Vacuum Science and Technology B 27, 209, 2009).", "limits": "There is no silicon channel, gate metal or fixed charge, and the layer was put at the interface by hand. The potentials have no explicit long-range electrostatics. PET-MAD's energies favour large dipoles more than r²SCAN's do, so it probably exaggerates differences between layers. The slab's free faces can set its gap. The melt's height is fixed by an assumed volume for each oxide, which the added thickness mostly repeats.", "note": "This is one small glass. Its step scatters from glass to glass by 0.6 to 1.2 V, depending on the layer, so only the mean of many is a prediction. A state's shares are as our DFT code divides it among the atoms, and another division would give other shares.", "caution": "Some of these results are doubtful; see the notes after them.", "zero_of_the_shifts": "The blank only adds HfO₂ to HfO₂, which should shift nothing, yet its vacuum step lies 0.21 ± 0.05 V from that of the stack with no layer, for an unknown cause. So the zero of these shifts is unsure by about that much, and those from the blank were mostly more negative than the measured ones. This layer's mean shift is negative from the blank and positive from the stack with no layer, so the calculation doesn't show which way it moves a threshold.", "threshold_shift_of_all_cells_V": {"mean": -0.096, "standard_error": 0.072, "cells": 127, "mean_from_the_stack_with_no_layer": 0.116}, "r2SCAN": {"vacuum_step_hafnia_less_silica_eV": -1.756, "slab_gap_eV": 4.051, "highest_filled_state_shares": {"O": 0.95, "Si": 0.03, "Hf": 0.0, "Dy": 0.01}, "lowest_empty_state_shares": {"O": 0.41, "Si": 0.0, "Hf": 0.59, "Dy": 0.0}, "threshold_shift_V": 0.568, "largest_force_left_eV_per_angstrom": 0.078, "dopants": {"Dy": {"effective_coordination_number": 5.25, "oxygen_bond_angstrom": 2.265, "share_of_its_oxygens_on_Si": 0.67, "share_of_its_oxygens_on_Hf": 0.5}}, "Si_O_Si_bridges": 38, "oxygens_on_one_Si": 20, "O_O_bonds": 0}, "structure_from_the_learned_potentials": {"cell_angstrom": [10.5, 10.5, 28.0], "elements": "O O O O O O Si O O O O O Si Si O O Si O O Si O O Si Si O O O Si O Si Si O O O O O Si O O O Si O O Si Si Si O Si Si Si Si Si O O Si Si O O O O O Si O O Si O O O O O O O Hf O Hf Hf O Hf Hf Hf O Hf O O O O O O O Hf Hf O Hf Hf O O O O Hf O O O Hf O O O O Hf O O O O O Hf O O O Hf Hf Hf O Hf O O O Hf Hf O O O O O O O O O O Hf Hf O O O Hf O O O O Dy O O Dy O Dy Dy", "tags": "1101110100001111010000111111010101100110101000101111100111111001100000012111212122221221212121112122112121121112211121111222212211221222212111221111111111", "positions_angstrom": [[2.242, 1.721, 9.522], [9.026, 1.868, 14.492], [5.738, 10.232, 6.337], [4.192, 5.677, 15.659], [9.702, 3.712, 16.73], [6.543, 4.104, 11.306], [6.43, 6.566, 7.566], [0.428, 5.606, 11.436], [1.25, 0.537, 7.45], [0.655, 1.933, 5.33], [3.642, 8.702, 6.776], [6.142, 5.999, 9.087], [8.794, 0.556, 17.869], [4.661, 6.06, 9.802], [10.058, 1.338, 9.12], [7.451, 1.781, 12.189], [0.728, 7.141, 7.966], [4.433, 1.313, 10.762], [9.621, 7.134, 5.42], [8.644, 1.46, 8.305], [10.139, 5.967, 7.724], [3.02, 0.403, 5.657], [5.56, 5.054, 12.271], [2.269, 0.492, 14.002], [8.493, 6.222, 12.947], [1.275, 3.191, 11.865], [9.865, 8.022, 11.721], [0.256, 7.708, 15.623], [0.461, 9.756, 5.225], [7.619, 2.162, 13.832], [0.999, 1.764, 8.487], [3.771, 4.736, 9.733], [2.16, 6.698, 7.314], [0.835, 7.39, 9.551], [9.165, 3.618, 11.278], [4.944, 6.432, 6.851], [1.363, 0.512, 5.834], [7.743, 2.335, 9.46], [7.644, 8.83, 13.014], [7.773, 0.113, 8.079], [3.502, 0.58, 9.705], [8.379, 9.39, 5.908], [7.35, 3.752, 13.875], [7.14, 9.61, 6.965], [4.124, 10.233, 6.715], [3.674, 7.267, 7.486], [10.201, 4.245, 13.634], [10.28, 2.947, 6.315], [0.611, 7.162, 11.129], [8.879, 7.811, 13.003], [2.74, 9.149, 11.84], [0.011, 4.153, 12.042], [8.171, 5.593, 15.478], [0.056, 8.493, 7.371], [9.87, 8.713, 5.918], [7.714, 2.963, 10.994], [2.938, 9.692, 10.321], [1.835, 10.262, 12.626], [4.357, 4.109, 12.832], [9.784, 7.939, 14.396], [2.564, 9.84, 15.172], [9.252, 5.818, 6.368], [8.962, 2.128, 6.853], [5.005, 6.298, 11.379], [7.641, 5.347, 14.015], [9.746, 4.379, 5.724], [3.961, 7.389, 9.081], [6.796, 8.162, 7.629], [7.65, 5.815, 6.773], [4.055, 0.388, 8.208], [0.745, 3.134, 7.63], [6.443, 1.273, 14.544], [5.258, 6.731, 21.245], [6.615, 4.45, 17.61], [5.488, 0.453, 16.527], [8.591, 5.451, 17.4], [5.257, 2.847, 22.718], [7.065, 8.23, 18.693], [3.507, 4.143, 22.348], [1.648, 0.259, 16.837], [1.758, 2.848, 22.721], [7.009, 9.394, 22.346], [0.008, 0.364, 20.96], [7.007, 2.894, 20.764], [10.207, 1.08, 17.292], [5.26, 8.099, 22.716], [5.257, 0.04, 22.77], [1.04, 1.205, 14.788], [3.506, 2.892, 20.764], [2.115, 5.641, 16.944], [3.508, 9.394, 22.346], [8.719, 9.508, 18.303], [7.005, 4.143, 22.348], [0.051, 2.992, 18.568], [7.391, 1.15, 17.242], [8.743, 4.084, 18.956], [3.508, 0.366, 20.956], [3.623, 0.128, 17.553], [8.756, 6.73, 21.246], [0.011, 8.144, 20.76], [10.378, 6.628, 16.901], [8.742, 1.566, 19.175], [0.008, 9.391, 22.347], [1.714, 1.783, 19.184], [3.509, 5.616, 20.959], [1.741, 6.982, 19.0], [5.681, 9.559, 18.188], [1.757, 6.73, 21.244], [2.167, 2.217, 16.802], [6.127, 5.843, 13.597], [3.744, 4.602, 18.0], [8.758, 8.098, 22.717], [8.757, 0.04, 22.775], [7.06, 2.829, 18.659], [1.226, 4.471, 18.314], [5.261, 7.088, 19.149], [0.008, 2.891, 20.766], [0.085, 3.005, 15.081], [0.18, 8.105, 18.576], [3.443, 2.6, 18.354], [4.087, 8.941, 12.741], [5.259, 1.48, 21.246], [3.509, 8.143, 20.762], [1.757, 5.289, 22.771], [5.257, 5.29, 22.773], [5.192, 5.918, 17.382], [1.758, 1.48, 21.248], [8.759, 2.849, 22.721], [6.974, 6.982, 17.19], [1.8, 4.337, 15.49], [8.754, 5.289, 22.774], [7.006, 5.616, 20.958], [3.659, 7.547, 17.162], [7.011, 8.144, 20.761], [1.757, 8.098, 22.715], [7.01, 0.368, 20.958], [1.758, 0.039, 22.774], [3.638, 8.81, 18.674], [0.007, 4.144, 22.35], [1.68, 9.534, 18.617], [5.288, 1.926, 19.13], [8.841, 6.961, 19.048], [8.76, 1.481, 21.249], [0.005, 5.616, 20.96], [0.299, 9.012, 16.6], [5.337, 9.472, 15.195], [1.727, 7.12, 15.317], [5.962, 10.141, 13.115], [3.496, 1.513, 13.801], [1.969, 7.726, 11.851], [3.754, 3.41, 14.924], [4.776, 2.345, 16.607], [3.781, 7.902, 14.818], [3.254, 3.184, 11.126]]}, "structure_after_r2SCAN": {"cell_angstrom": [10.5, 10.5, 28.0], "elements": "O O O O O O Si O O O O O Si Si O O Si O O Si O O Si Si O O O Si O Si Si O O O O O Si O O O Si O O Si Si Si O Si Si Si Si Si O O Si Si O O O O O Si O O Si O O O O O O O Hf O Hf Hf O Hf Hf Hf O Hf O O O O O O O Hf Hf O Hf Hf O O O O Hf O O O Hf O O O O Hf O O O O O Hf O O O Hf Hf Hf O Hf O O O Hf Hf O O O O O O O O O O Hf Hf O O O Hf O O O O Dy O O Dy O Dy Dy", "tags": "1101110100001111010000111111010101100110101000101111100111111001100000012111212122221221212121112122112121121112211121111222212211221222212111221111111111", "positions_angstrom": [[2.257, 1.77, 9.52], [9.151, 2.026, 14.357], [5.738, 10.232, 6.337], [4.297, 5.944, 15.438], [9.832, 3.961, 16.526], [6.641, 4.245, 11.219], [6.43, 6.566, 7.566], [0.515, 5.732, 11.358], [1.25, 0.537, 7.45], [0.655, 1.933, 5.33], [3.642, 8.702, 6.776], [6.142, 5.999, 9.087], [9.016, 0.875, 17.613], [4.67, 6.084, 9.81], [10.059, 1.331, 9.124], [7.562, 1.937, 12.071], [0.728, 7.141, 7.966], [4.465, 1.25, 10.763], [9.621, 7.134, 5.42], [8.644, 1.46, 8.305], [10.139, 5.967, 7.724], [3.02, 0.403, 5.657], [5.675, 5.196, 12.197], [2.376, 0.742, 13.784], [8.582, 6.477, 12.753], [1.3, 3.29, 11.921], [9.987, 8.227, 11.573], [0.416, 8.022, 15.385], [0.461, 9.756, 5.225], [7.75, 2.348, 13.698], [0.999, 1.764, 8.487], [3.822, 4.731, 9.851], [2.16, 6.698, 7.314], [0.936, 7.464, 9.511], [9.255, 3.765, 11.101], [4.944, 6.432, 6.851], [1.363, 0.512, 5.834], [7.759, 2.411, 9.386], [7.732, 9.086, 12.79], [7.773, 0.113, 8.079], [3.49, 0.61, 9.674], [8.379, 9.39, 5.908], [7.505, 3.936, 13.746], [7.14, 9.61, 6.965], [4.124, 10.233, 6.715], [3.674, 7.267, 7.486], [10.137, 4.473, 13.499], [10.28, 2.947, 6.315], [0.71, 7.287, 11.08], [8.962, 8.064, 12.825], [2.788, 9.258, 11.732], [0.057, 4.297, 11.935], [8.369, 5.848, 15.28], [0.056, 8.493, 7.371], [9.87, 8.713, 5.918], [7.794, 3.108, 10.875], [2.871, 9.713, 10.188], [1.903, 10.411, 12.483], [4.491, 4.252, 12.764], [9.866, 8.23, 14.216], [2.811, 10.161, 14.966], [9.252, 5.818, 6.368], [8.962, 2.128, 6.853], [5.07, 6.439, 11.348], [7.826, 5.536, 13.837], [9.746, 4.379, 5.724], [3.961, 7.389, 9.081], [6.796, 8.162, 7.629], [7.65, 5.815, 6.773], [4.055, 0.388, 8.208], [0.745, 3.134, 7.63], [6.54, 1.483, 14.361], [5.492, 7.088, 20.991], [6.798, 4.771, 17.402], [5.699, 0.707, 16.267], [8.781, 5.757, 17.187], [5.492, 3.204, 22.464], [7.283, 8.535, 18.428], [3.742, 4.5, 22.094], [1.873, 0.574, 16.615], [1.992, 3.204, 22.467], [7.244, 9.751, 22.092], [0.242, 0.721, 20.706], [7.242, 3.25, 20.51], [10.439, 1.403, 17.061], [5.495, 8.456, 22.462], [5.492, 0.396, 22.516], [1.17, 1.43, 14.616], [3.74, 3.249, 20.51], [2.269, 5.942, 16.66], [3.742, 9.75, 22.092], [8.941, 9.828, 18.057], [7.24, 4.5, 22.094], [0.256, 3.325, 18.341], [7.609, 1.443, 16.986], [8.94, 4.414, 18.753], [3.742, 0.722, 20.702], [3.84, 0.441, 17.342], [8.99, 7.086, 20.992], [0.246, 8.501, 20.506], [10.562, 6.95, 16.666], [8.965, 1.884, 18.921], [0.243, 9.748, 22.093], [1.944, 2.134, 18.918], [3.744, 5.973, 20.705], [1.987, 7.344, 18.746], [5.906, 9.854, 17.92], [1.992, 7.086, 20.99], [2.44, 2.531, 16.522], [6.279, 5.993, 13.497], [3.906, 4.878, 17.729], [8.993, 8.455, 22.463], [8.992, 0.397, 22.521], [7.286, 3.139, 18.392], [1.343, 4.848, 18.055], [5.473, 7.396, 18.896], [0.243, 3.248, 20.512], [0.194, 3.228, 14.884], [0.398, 8.434, 18.326], [3.699, 2.88, 18.11], [4.193, 9.147, 12.545], [5.494, 1.837, 20.992], [3.744, 8.499, 20.508], [1.992, 5.646, 22.517], [5.492, 5.646, 22.519], [5.361, 6.219, 17.133], [1.992, 1.836, 20.994], [8.994, 3.205, 22.467], [7.158, 7.279, 16.939], [1.877, 4.624, 15.247], [8.989, 5.646, 22.52], [7.241, 5.972, 20.704], [3.878, 7.864, 16.905], [7.246, 8.501, 20.507], [1.992, 8.454, 22.461], [7.245, 0.724, 20.704], [1.993, 0.396, 22.52], [3.833, 9.107, 18.423], [0.241, 4.5, 22.096], [1.886, 9.868, 18.387], [5.535, 2.243, 18.898], [9.055, 7.298, 18.808], [8.994, 1.838, 20.995], [0.24, 5.972, 20.706], [0.522, 9.329, 16.353], [5.5, 9.723, 14.942], [1.884, 7.436, 15.056], [6.055, 10.405, 12.827], [3.508, 1.846, 13.466], [2.056, 7.821, 11.846], [3.843, 3.649, 14.81], [5.01, 2.613, 16.379], [3.967, 8.155, 14.586], [3.318, 3.145, 11.24]]}, "notes_on_the_results": {"known_limit": "Where our DFT code holds a lanthanide's 4f shell in the core, it uses pslibrary's PAW files with an added f projector. That projector was set by agreement with VASP, so a repeat in VASP isn't wholly independent. "}, "run_times": ["melt and quench of 2 cells with the learned potential PET-MAD, 64 runs (154 atoms): 2,453 to 8,651 s each on 4 vCPUs (AMD EPYC, Intel Xeon).", "r²SCAN relaxation in our DFT code, 128 runs (154 atoms): 119 to 1,497 s each on 16 vCPUs (AMD EPYC, Intel Xeon).", "HSE06 single point in our DFT code, 4 runs (154 atoms): 420 to 805 s each on 16 vCPUs (AMD EPYC, Intel Xeon)."]}